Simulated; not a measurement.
{"property": "capture of carriers at a defect's level", "host": "α-quartz SiO₂", "formula": "SiO2", "space_group": "P3_221", "defect": "C on a site of O next to P on a site of Si", "symbol": "C_O–P_Si", "level": "(+2/+1)", "method": "Every value is calculated by DFT, and not measured, in our plane-wave PAW DFT code. Each is under its method's name: the screened hybrid HSE06; DD-r²SCAN, which is r²SCAN with a share of 1/ε∞ = 0.417 of unscreened exact exchange; the middle-range hybrid HISS; or plain r²SCAN, whose gap is too narrow. The cell has 144 sites, on r²SCAN's lattice, with one mean-value k-point and smooth cutoffs centred on 510 eV (HSE06 and HISS) and 540 eV (DD-r²SCAN and r²SCAN). Each charge's start came from a search of many sites, shapes and spins in r²SCAN and HSE06, on an earlier build. HSE06 relaxed those starts. To find two states that a downhill path joins, one charge's structure is then given the other charge and relaxed. Each method relaxed both states at those spins, and followed each along the line through the minima, with closed shells kept unpolarised. Lower electronic states were searched for at both minima's structures, and not at the other points. The points take a looser SCF tolerance than the default, which moved a test's energy by under 0.2 meV. Where the carrier leaves its orbital on the defect, the difference of the two curves is extended as a straight line. Levels have Kumagai and Oba's correction (Phys. Rev. B 89, 195205), and count from that method's own band edges. The ions beyond the cell are added, as a second vibration that a point charge displaces, to the relaxation energies, Huang–Rhys factors, light, barriers and cross-sections. Cross-sections follow Alkauskas, Yan and Van de Walle (Phys. Rev. B 90, 075202), on each method's anharmonic curves. All take HSE06's electron–phonon coupling with the bands within 26 meV of the edge, uncorrected for the cell's charge, and a point charge's Sommerfeld factor at HSE06's harmonic mean mass. That analysis is by our own code. There is no spin–orbit coupling, dispersion term, vibrational entropy or narrowing of the gap by vibrations.", "lab_check": {"result": "This kind missed most of the marks that were set before it was compared with measurements. Only its levels passed. The figures are HSE06's, mostly for Si, Ge and GaN, and no gate oxide or silicon nitride was checked.", "levels": "Passed in HSE06 and DD-r²SCAN, and missed in the other two. 55 of 57 were found, and missed by 0.13 eV on average (10% of the gap), and by up to 0.67. DD-r²SCAN's missed by 0.13, HISS's by 0.18 and r²SCAN's by 0.28. Differences within a host missed by 0.14 eV, which is 90% of their mean size, though those over 0.2 eV had the right sign in 93% of pairs. The only three in oxides (Ga₂O₃ and ZnO) were all about 0.4 eV too shallow (34 to 71% of their depth). HSE06's gaps of GaN and AlN are 8% too narrow, and the other hybrids' 5 to 16% too wide. Oxides' gaps may be further off.", "relaxation_energies": "Missed. 20 were too large by 0.17 eV on average (53% of the measured mean), as an offset and not a factor, and the other hybrids' were larger still. In GaN about 0.07 eV of that comes from how the measured ones are defined. Changes within a host were good to 28%, and those over 0.1 eV had the right sign in 96% of pairs. Ten phonon energies were 37% too low, largely as they leave out the ions beyond the cell.", "light": "Missed. All 16 energies were too low, by 0.45 eV on average (17%; DD-r²SCAN's missed by 12% and HISS's by 11%) and by up to 1.3 in ZnO, though changes over 0.2 eV within a host all had the right sign. Ten widths in GaN were within 11% on average, but their order was unreliable.", "cross_sections": "Missed badly. 30 of 44 got a value. The 16 that release under three times their relaxation energy were off by a median factor of 10, and by up to 10⁵. The other 14 were off by a median factor of about 6,000, and by up to 10¹⁰ or more, nearly all too low, as were all 7 at attractive centres.", "barriers": "Missed. The cross-sections' own had a value for only 11, which missed by 0.02 eV on average, or as much as their size. Of the 16 classical barriers on the curves, 8 were under 0.1 eV, and the rest were 0.12 to 2.3 eV. So a high barrier or a small cross-section here doesn't show that the real capture is slow."}, "known_error": "A random sample, of 69 levels of 25 defects, was repeated in HSE06 in a cell about twice as large, at one k-point. In gaps over 2 eV the levels moved by 0.3% of the gap on average, the relaxation energies by 1.5% of their mean and the barriers by 5% of theirs. In narrower gaps those were 1.3%, 7% and 27%, the last mostly in a few cases. Cross-sections typically moved under twofold, but at worst by over 10⁵ (in Ge). By the later, fuller set of those repeats, about one in nine distances between the minima, and one in seven Huang–Rhys factors, moved by 10% or more. Searching 26 crossings in all coordinates changed their barriers by about 20% of their mean, and lowered 5 by over 0.1 eV. In a small cell, VASP's HSE06 repeated 172 sums of the two relaxation energies to 0.3% of their mean in the wider gaps, and to 0.5% in the narrower. In one more it ended in another electronic state, and was 55% higher. A barrier that rests on an extended curve is rough. Searching 61 defects again, with three times the random moves, found a lower state at 7 of their 183 stable charges (4%).", "definitions": "Q is the mass-weighted distance along the straight line from the higher charge's minimum (x = 0) to the lower's (x = 1). A charge's relaxation energy is its energy at the other's structure above its own minimum. Its phonon energy is from the cell's curvature along Q about that minimum, and its Huang–Rhys factor counts the phonons in its relaxation. A barrier on the curves is the least classical energy at which the two states meet, with the carrier at its band's edge. Tunnelling or a crossing off the line can make a real activation energy far lower, and a repulsive centre's field adds to it. Marcus's is (released − λ)²/4λ, for the mean relaxation energy λ, where the two are within twofold. A capture is inverted if it releases more than the final charge's relaxation energy. Light's energies are vertical ones, between the level and that band's edge. They're given where they lie in the gap and both charges keep the carrier on the defect, and don't show that it glows. A width is at half height, for a Gaussian. It takes one vibration along the line for all those in the cell, and so is narrower than they would give wherever soft and stiff ones both take part. A cross-section is for direct capture by many phonons alone, into one final structure, and is the coefficient over √(3kT/m), with the density-of-states mass. It leaves out capture through excited or hydrogen-like states, other vibrations, Auger capture and light, so a real one can be far larger. The carrier is taken to be in its band, though many oxides trap holes by themselves. A host's atom between the sites, with an empty site beside it, has sometimes just swung aside by about 1 Å, with its bonds whole. A small v is a vacancy.", "notes_with_values_in_HSE06_unless_they_name_another_method": ["Some of these results are doubtful; see the notes after them."], "band_gap_eV": {"HSE06": 7.82, "DD-r²SCAN": 10.58, "HISS": 8.97, "r²SCAN": 6.61}, "level_above_valence_band_eV": {"HSE06": 3.44, "DD-r²SCAN": 4.97, "HISS": 4.13, "r²SCAN": 2.5}, "distance_between_the_minima_u½Å": {"HSE06": 9.67, "DD-r²SCAN": 10.82, "HISS": 10.51, "r²SCAN": 9.41}, "longest_move_of_an_atom_Å": {"HSE06": 0.7, "DD-r²SCAN": 0.76, "HISS": 0.74, "r²SCAN": 0.69}, "part_of_each_relaxation_energy_from_ions_beyond_the_cell_eV": 0.33, "states": [{"charge": 2, "net_spin_μB": 1, "structure_in_HSE06": "One Si lies between the sites, with 3 O at 1.57 to 1.87 Å and 1 C at 1.88 Å. One C lies 0.84 Å from a 2-fold site of O, with 1 O at 1.35 Å, 1 P at 1.79 Å and 1 Si at 1.88 Å. One P lies 0.31 Å from a 4-fold site of Si, with 3 O at 1.52 to 1.53 Å and 1 C at 1.79 Å. A 4-fold site of Si is empty, 1.27 Å from the Si, 1.12 Å from the C and 2.86 Å from the P.", "relaxation_energy_eV": {"HSE06": 2.01, "DD-r²SCAN": 2.18, "HISS": 2.18, "r²SCAN": 1.87}, "phonon_energy_meV": {"HSE06": 24, "DD-r²SCAN": 25, "HISS": 24, "r²SCAN": 23}, "Huang_Rhys_factor": {"HSE06": 73.0, "DD-r²SCAN": 78.0, "HISS": 79.0, "r²SCAN": 69.0}}, {"charge": 1, "net_spin_μB": 2, "structure_in_HSE06": "One C lies between the sites, with 1 O at 1.34 Å, 1 P at 1.78 Å and 1 Si at 1.85 Å. One P lies 0.43 Å from a 4-fold site of Si, with 3 O at 1.53 to 1.54 Å and 1 C at 1.78 Å. A 2-fold site of O is empty, 1.15 Å from the C and 1.56 Å from the P. Those two atoms are 1.78 Å apart. Of the host's other atoms, these have drawn apart: O–Si from 1.62 to 2.75 Å.", "relaxation_energy_eV": {"HSE06": 2.92, "DD-r²SCAN": 3.39, "HISS": 3.3, "r²SCAN": 2.82}, "phonon_energy_meV": {"HSE06": 16, "DD-r²SCAN": 16, "HISS": 16, "r²SCAN": 16}, "Huang_Rhys_factor": {"HSE06": 160.0, "DD-r²SCAN": 200.0, "HISS": 190.0, "r²SCAN": 150.0}}], "electron_capture": {"reaction": "C_O–P_Si(+2) + e⁻ → C_O–P_Si(+1)", "centre": "attractive", "energy_released_eV": {"HSE06": 4.38, "DD-r²SCAN": 5.61, "HISS": 4.84, "r²SCAN": 4.1}, "barrier_rests_on_an_extended_curve_in": "HSE06, DD-r²SCAN, HISS and r²SCAN", "barrier_on_the_curves_eV": {"HSE06": "0.4 to 0.6, by where the extension begins", "DD-r²SCAN": "0.9 to 2.1, by where the extension begins", "HISS": "0.4 to 0.6, by where the extension begins", "r²SCAN": "0.3 to 0.5, by where the extension begins"}, "Marcus's_barrier_eV": {"HSE06": 0.37, "DD-r²SCAN": 0.71, "HISS": 0.4, "r²SCAN": 0.33}, "emitted_light_eV": {"HSE06": 1.46, "DD-r²SCAN": 2.22, "HISS": 1.55, "r²SCAN": 1.28}, "its_width_at_0_K_eV": {"DD-r²SCAN": 0.59}, "absorbed_light_that_frees_the_carrier_eV": {"HSE06": 6.39, "DD-r²SCAN": 7.79, "HISS": 7.03, "r²SCAN": 5.98}, "no_cross_section": "The curves give none."}, "hole_capture": {"reaction": "C_O–P_Si(+1) + h⁺ → C_O–P_Si(+2)", "centre": "repulsive", "energy_released_eV": {"HSE06": 3.44, "DD-r²SCAN": 4.97, "HISS": 4.13, "r²SCAN": 2.5}, "barrier_on_the_curves_eV": {"DD-r²SCAN": "not found, as the level stops moving", "HISS": "not found, as the level stops moving"}, "Marcus's_barrier_eV": {"HSE06": 0.1, "DD-r²SCAN": 0.43, "HISS": 0.18, "r²SCAN": 0.0}, "emitted_light_eV": {"HSE06": 1.44, "DD-r²SCAN": 2.8, "HISS": 1.95, "r²SCAN": 0.63}, "its_width_at_0_K_eV": {"HSE06": 0.52, "DD-r²SCAN": 0.51, "HISS": 0.52}, "absorbed_light_that_frees_the_carrier_eV": {"HSE06": 6.37, "DD-r²SCAN": 8.37, "HISS": 7.42, "r²SCAN": 5.32}, "doubts_on_the_cross_section": "The coupling along the line is very weak, as it is where symmetry forbids it, so other vibrations, or a band just past the edge, may carry the capture. In r²SCAN the curves cross close to the minimum at which the coupling was taken, where a coupling that is linear in the move vanishes, so the cross-section may be off tenfold or more, mostly by being too small. A point charge overstates the repulsion of so heavy or weakly screened a carrier.", "direct_multiphonon_cross_section_at_300_K_cm²": {"HSE06": "under 1e-24", "r²SCAN": "under 1e-24"}, "in_HSE06": {"coupling_eV_per_u½Å": 0.0032, "coupling_taken_at": "C_O–P_Si(+1)", "Sommerfeld_factor_at_300_K": 4.2e-10}}, "agreement_between_methods": {"the_level_lies": {"in the gap's lower half": "HSE06, DD-r²SCAN, HISS and r²SCAN"}, "the_electron's_capture_is": {"inverted": "HSE06, DD-r²SCAN, HISS and r²SCAN"}, "the_hole's_capture_is": {"inverted": "HSE06, DD-r²SCAN, HISS and r²SCAN"}, "range_of_λ_among_the_hybrids_as_percent_of_its_mean": 12}, "atoms_in_HSE06": {"orbital_that_takes_the_carrier": "By Löwdin's projections at x = 0.5 and one k-point, which can make like atoms differ, it has 59% on Si1 (mostly p), 9% on O7 (mostly p) and 9% on C1 (mostly s), and 1% on the half of the atoms that is furthest from the defect.", "bonds_and_near_distances_that_change_most_Å_from_+2_to_+1": ["O7–Si1 1.867 → 2.903", "Si2–O7 1.832 → 1.621", "Si3–O7 1.770 → 1.612", "Si1–O5 1.569 → 1.613", "O8–Si4 1.648 → 1.607", "Si1–O6 1.593 → 1.633"], "columns": "atom | place at x = 0, in Å from the defect's middle | move to x = 1, in Å | moments at x = 0 and 1, in μB | Bader charges likewise", "nearest_atoms": ["C1 | 0.09 -0.19 -0.44 | 0.03 -0.21 -0.29 | 0.55 0.61 | -0.68 -0.67", "P1 | -0.83 0.98 -1.43 | -0.03 -0.11 -0.11 | 0.09 0.11 | 3.69 3.65", "Si1 | 0.31 0.00 1.42 | 0.20 -0.14 -0.37 | 0.05 0.65 | 3.18 2.44", "O1 | 0.41 -1.42 -0.88 | -0.13 -0.20 -0.37 | 0.18 0.20 | -1.37 -1.38", "O2 | -1.86 0.25 -2.28 | -0.11 -0.05 -0.07 | 0.01 0.01 | -1.62 -1.62", "O3 | 0.08 1.84 -2.30 | -0.07 -0.10 -0.15 | 0.02 0.02 | -1.63 -1.63", "O4 | -1.58 1.88 -0.44 | 0.04 -0.11 -0.06 | 0.01 0.03 | -1.63 -1.63", "O5 | 1.84 -0.27 1.63 | 0.17 -0.46 -0.44 | 0.01 0.07 | -1.66 -1.67", "O6 | -0.66 -1.11 2.02 | 0.13 0.01 -0.17 | 0.02 0.09 | -1.66 -1.67", "O7 | -0.17 1.47 2.47 | 0.03 0.42 0.56 | 0.00 0.05 | -1.68 -1.69", "Si2 | -1.10 1.10 4.01 | 0.00 0.13 0.16 | 0.00 0.01 | 3.32 3.35", "Si3 | 0.40 3.10 2.10 | 0.01 0.10 0.19 | 0.00 0.03 | 3.33 3.35", "O8 | 0.58 4.02 3.39 | -0.16 0.39 -0.05 | 0.00 0.00 | -1.66 -1.67", "Si4 | 1.39 5.32 3.98 | -0.02 0.21 0.01 | 0.00 0.00 | 3.35 3.35"]}, "curves_in_HSE06": {"columns": "x | Q in u½Å | the cell's energy in eV above its own minimum, of C_O–P_Si(+2) | of C_O–P_Si(+1). Brackets mark a point that the curve leaves out, as one charge's electrons are changing their state there or before it, and a dash one that wasn't obtained.", "points": ["-0.45 | -4.36 | 2.673 | –", "-0.36 | -3.51 | 1.459 | (4.595)", "-0.26 | -2.55 | 0.632 | (3.792)", "-0.19 | -1.87 | 0.300 | (3.410)", "0.00 | 0.00 | 0.000 | (2.590)", "0.17 | 1.61 | 0.120 | 1.892", "0.33 | 3.22 | 0.372 | 1.234", "0.50 | 4.83 | 0.669 | 0.699", "0.67 | 6.44 | 0.982 | 0.313", "0.83 | 8.05 | 1.312 | 0.079", "1.00 | 9.67 | 1.677 | 0.000", "1.22 | 11.81 | 2.269 | 0.150", "1.44 | 13.92 | 3.037 | 0.618", "1.65 | 15.96 | 4.025 | 1.421", "1.86 | 18.00 | (5.319) | 2.624"]}, "host_crystal": {"primitive_cell_Å": ["4.9192 0.0000 0.0000", "-2.4596 4.2602 0.0000", "0.0000 0.0000 5.4160"], "supercell_matrix": [[-2, 1, 0], [-2, -3, 0], [2, 1, 2]], "nearest_image_Å": 13, "means_over_directions_in_r²SCAN": {"optical_permittivity": 2.4, "static_permittivity": 4.5, "mean_longitudinal_optical_phonon_meV": 124}, "masses_of_one_band_and_valley_in_HSE06": {"electron": {"density_of_states": 0.49, "harmonic_mean": 0.49}, "hole": {"density_of_states": 4.2, "harmonic_mean": 3.0}}}, "notes_on_the_results": {"notes_with_values_in_HSE06_unless_they_name_another_method": ["C_O–P_Si(+2) is never the lowest charge (a negative U), by at least 0.42 eV: +3 and +1 are equal at 0.98 eV from the valence band's edge.", "This C_O–P_Si(+1) lies 2.88 eV above the lowest that was found at that charge, and so is metastable. The level between the two charges' lowest states is at 0.56 eV from the valence band's edge.", "In C_O–P_Si(+1), C has left its site.", "At the other charge's structure C_O–P_Si(+1) has a lower electronic state than the one whose values are given: by 1.95 eV in HSE06 (net spin 0 μB), 2.25 eV in HISS (net spin 0 μB) and 1.73 eV in r²SCAN (net spin 0 μB).", "In the search for starts this pair at +2 lay above its separated parts at every Fermi level, so there it isn't bound, and would last only while they can't move.", "In HSE06, DD-r²SCAN, HISS and r²SCAN the range of the electron's barrier includes an extension from a point at which two orbitals seem to mix, which tends to be too high.", "In HSE06, HISS and r²SCAN the curves leave out one or more points at or between the minima, from where the energy or slope breaks from their trend, so barriers beyond that are less sure.", "In HSE06, DD-r²SCAN, HISS and r²SCAN an atom moves by over 0.6 Å, so one straight vibration describes the change only roughly.", "In DD-r²SCAN and HISS the level stops moving along the line before it reaches the valence band. An excited state, which an extended curve may follow, or other motions could still take it there, so this doesn't show that holes are captured slowly.", "A level that involves a strongly relaxed state can depend on the cell. "]}, "run_times": ["HSE06 relaxation and search for lower electronic states in our DFT code, 4 runs (144 atoms): 21 to 46 s each on one H100.", "HSE06 in our DFT code: both charges' relaxations, the points of both curves, and the searches for lower electronic states (144 atoms): 155 s on one H100.", "HSE06 relaxation of the perfect supercell, and band edges in the primitive cell, in our DFT code (144 atoms): 15 s on one H200.", "HSE06 electron–phonon couplings with the band edges in our DFT code (144 atoms): 139 s on one H100.", "DD-r²SCAN in our DFT code: both charges' relaxations, the points of both curves, and the searches for lower electronic states (144 atoms): 241 s on one H100.", "DD-r²SCAN relaxation of the perfect supercell, and band edges in the primitive cell, in our DFT code (144 atoms): 14 s on one H200.", "HISS in our DFT code: both charges' relaxations, the points of both curves, and the searches for lower electronic states (144 atoms): 227 s on one H100.", "HISS relaxation of the perfect supercell, and band edges in the primitive cell, in our DFT code (144 atoms): 24 s on one H200.", "r²SCAN in our DFT code: both charges' relaxations, the points of both curves, and the searches for lower electronic states (144 atoms): 799 s on 32 vCPUs (AMD EPYC 9755).", "r²SCAN relaxation of the perfect supercell, and band edges in the primitive cell, in our DFT code (144 atoms): 10 s on 32 vCPUs (AMD EPYC)."]}